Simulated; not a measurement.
{"formula": "Li6CoF8", "space_group": "Fm-3m", "property": "magnetic ground state among collinear orders", "method": {"name": "r²SCAN+U (U = 2.3 eV on Co)", "program": "dft", "known_error": "On oxides and halides with a U in our tests, it told rightly whether a magnet has a net moment or is an antiferromagnet in 158 of 184, missed measured ordered moments by 0.3 μB on average, and gave an order to 10 of 11 that really have none. Its competing phases and elements may have used any of our builds. Put on one zero, their energies agreed within 0.13 meV per atom in nine of ten, but about one magnetic run in fifty ended in another state."}, "notes": ["The moments are spins alone, and a site's is that within a sphere whose radius is about 0.4 of its atom's shortest bond.", "A label such as F2 counts that element's sites, in the structure's order.", "In our tests on five chlorides and bromides, the gap in r²SCAN with a U was up to 1.5 eV too narrow. We have tested no fluoride, whose gap may be several eV too narrow."], "caution": "Some of these results are doubtful; see the notes after them.", "structure": {"cell": {"a": 8.166}, "sites": [["Li", "24d", 0, 0.25, 0.25], ["Co", "4a", 0, 0, 0], ["F", "8c", 0.25, 0.25, 0.25], ["F", "24e", 0.2445, 0, 0]], "relaxed_in": "r²SCAN+U (U = 2.3 eV on Co)", "starting_structure": "a guess, made by putting other elements into a known structure and scaling its cell"}, "values": {"magnetic_order": "antiferromagnetic", "kind_of_order_is_decided_in_this_method": true, "net_moment_μB_per_formula_unit": 0.0, "site_moments_μB": {"Co": [2.6, -2.6], "F2": [0.04, -0.04]}, "list_of_orders": [{"order": "the ground state's order (spins opposed in 2/3 of the Co–Co pairs at 5.77 Å)", "energy_meV_per_magnetic_atom": -0.5}, {"order": "spins opposed in half of the Co–Co pairs at 5.77 Å", "energy_meV_per_magnetic_atom": -0.4}, {"order": "parallel spins", "energy_meV_per_magnetic_atom": 0}, {"order": "no moments", "energy_meV_per_magnetic_atom": 2469}]}, "ground_state": {"method": "r²SCAN+U", "program": "dft", "energy_above_hull_meV_per_atom": 49}, "notes_on_the_results": {"notes": ["By their coarse meshes of k-points, the list's energies can be several meV off.", "The lowest orders that were compared lie within 1 meV per magnetic atom of each other, so in this method the crystal would order only below about 10 K, if at all, unless other pairs of spins couple more strongly.", "Spins are opposed in 2/3 of the Co–Co pairs at 5.77 Å and in none at 8.17 Å. The spins form alternating (001) layers, 4.1 Å apart. In the usual cubic axes of the undistorted crystal, they are (100) layers.", "This is the lowest state found from four collinear starts. The list's distances and energies, per Co, are from rougher runs with fewer k-points, on the structure relaxed from parallel spins. With the full k-points, and relaxed only where that promised a gain, this state lies 0.5 meV per Co below parallel spins. Relaxing this order promised next to no gain, so its structure is the one to which the parallel start relaxed. In the list, the state at +2469 is a metal.", "The electrons with a U may settle in several states, and this is the lowest that a search found in this cell. The orbitals with a U have less symmetry than the starting structure, and the atoms were free to follow. A run that starts from free atoms' orbitals, with high parallel spins, ends instead in a metal. That lies 82 meV per atom above the lowest state that a search of the orbitals finds, with both on a starting guess that a learned potential had relaxed and DFT hadn't."]}}